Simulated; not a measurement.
{"material": "amorphous SiO₂/largely crystalline HfO₂ with an oxide layer of 75% Y and 25% Gd", "family": "dipole layers between amorphous silica and largely crystalline hafnia", "design": {"dopant": "Y", "codopant": "Gd", "share": 25}, "added_cations_1e14_per_cm2": {"Gd": 1.81, "Y": 5.44}, "method": "Learned potentials made this structure. NEP89 quenched the two films, and PET-MAD relaxed them, and then, with every mass set to 25 u, melted the middle of the stack at 5000 K, held it at 3200 K for 4.5 ps, cooled it to 1400 K in 9 ps and then to 100 K, and relaxed it. r²SCAN in VASP at 420 eV (PAW, Γ point, dipole correction) then relaxed it for up to 12 steps, towards 0.12 eV/Å. Atoms tagged 0 stayed where the potentials put them, and those tagged 2 moved as one body. A threshold shift is the vacuum step of a blank, which is the same stack with a layer of HfO₂, less this stack's. The learned potential is poor for open 4f shells, so it melted Y in place of Gd, and only the DFT relaxation tells the two apart. There Gd is trivalent, with its 4f electrons held in the core, so their levels are left out of the gap. Our DFT code has no PAW file of Eu, Gd or Yb with 4f in the core, so VASP calculated these cells. The undoped ones are our DFT code's.", "check_against_measurements": "This method missed its check: for six elements, differences between mean shifts were 0.32 V off, where 0.25 was allowed and predicting no change gives 0.44. That supports a large change's direction, and not its size. The other quantities are unchecked. Measured with Gd alone, in other stacks: about −0.35 V from a cap of unknown dose, though +0.11 V without the gate's silicon overlayer (Caraveo-Frescas et al., Applied Physics Letters, 2012). Measured with Y alone, in other stacks: −0.14 V for 0.1 nm of its oxide, and −0.22 V for 0.7 nm (Zheng et al., IEEE Transactions on Electron Devices, 2022).", "limits": "There is no silicon channel, gate metal or fixed charge, and the layer was put at the interface by hand. The potentials have no explicit long-range electrostatics. PET-MAD's energies favour large dipoles more than r²SCAN's do, so it probably exaggerates differences between layers. The slab's free faces can set its gap. The melt's height is fixed by an assumed volume for each oxide, which the added thickness mostly repeats.", "note": "This is one small glass. Its step scatters from glass to glass by 0.6 to 1.2 V, depending on the layer, so only the mean of many is a prediction. A state's shares are of its weight inside VASP's PAW spheres, and another division would give other shares.", "zero_of_the_shifts": "The blank only adds HfO₂ to HfO₂, which should shift nothing, yet its vacuum step lies 0.26 ± 0.05 V from that of the stack with no layer, for an unknown cause. So the zero of these shifts is unsure by about that much, and those from the blank were mostly more negative than the measured ones.", "threshold_shift_of_all_cells_V": {"mean": -0.417, "standard_error": 0.066, "cells": 128, "mean_from_the_stack_with_no_layer": -0.152}, "r2SCAN": {"vacuum_step_hafnia_less_silica_eV": 0.021, "slab_gap_eV": 4.416, "highest_filled_state_shares": {"Si": 0.0, "O": 0.91, "Hf": 0.03, "Gd": 0.0, "Y": 0.06}, "lowest_empty_state_shares": {"Si": 0.0, "O": 0.2, "Hf": 0.66, "Gd": 0.1, "Y": 0.04}, "threshold_shift_V": -0.417, "largest_force_left_eV_per_angstrom": 0.077, "dopants": {"Gd": {"effective_coordination_number": 6.93, "oxygen_bond_angstrom": 2.381, "share_of_its_oxygens_on_Si": 0.36, "share_of_its_oxygens_on_Hf": 0.79}, "Y": {"effective_coordination_number": 4.91, "oxygen_bond_angstrom": 2.24, "share_of_its_oxygens_on_Si": 0.52, "share_of_its_oxygens_on_Hf": 0.63}}, "Si_O_Si_bridges": 40, "oxygens_on_one_Si": 16, "O_O_bonds": 0}, "structure_from_the_learned_potentials": {"cell_angstrom": [10.5, 10.5, 30.0], "elements": "Si O O Si Si Si Si O O Si Si O Si O O O O O O Si O O Si O O O O Si O Si O Si O O O O O O Si O O O Si O Si O Si Si O Si O Si Si O O Si O O O O O O O Si O Si O O O O O O O O O O Hf O O O O O O Hf Hf O Hf Hf Hf Hf O Hf O O Hf Hf Hf O O O O O O Hf Hf O O O O O O O Hf O O Hf O O O O O Hf O Hf O O O O O O O Hf O Hf O Hf Hf O O O Hf O Hf Hf O O O Gd Gd Y Y O O O O O O Y Y Y O O Y O", "tags": "11100111110010101000110110011010100010101011100001110010100110110111010111121121121111111211121121112122112111212211122121112212122112112111221111111111111111111111", "positions_angstrom": [[10.466, 9.558, 13.181], [7.52, 0.718, 11.016], [0.651, 5.329, 11.378], [3.596, 3.694, 6.512], [5.059, 10.08, 8.332], [6.666, 1.926, 11.682], [5.961, 7.529, 13.679], [2.752, 1.958, 12.939], [0.344, 8.077, 12.676], [0.856, 6.966, 13.752], [6.963, 6.134, 8.099], [6.933, 4.547, 8.39], [8.747, 10.192, 10.781], [4.485, 0.013, 5.122], [3.29, 4.147, 15.634], [4.47, 0.942, 7.636], [4.446, 9.735, 9.766], [0.477, 1.61, 7.779], [4.698, 9.013, 7.184], [1.615, 8.083, 6.971], [7.263, 2.659, 12.994], [10.283, 6.176, 9.168], [4.222, 6.594, 6.465], [9.919, 9.577, 14.692], [9.061, 3.966, 10.069], [10.227, 4.294, 7.121], [6.672, 10.283, 8.498], [2.189, 6.078, 11.443], [5.06, 6.318, 14.344], [5.058, 1.201, 6.118], [6.604, 3.06, 10.497], [3.952, 9.093, 5.72], [9.818, 10.499, 9.593], [4.401, 7.62, 5.184], [2.312, 8.982, 5.762], [0.42, 6.954, 6.898], [7.276, 7.817, 14.683], [8.428, 6.353, 7.397], [3.025, 3.863, 9.431], [5.656, 6.439, 7.207], [10.098, 6.081, 14.163], [4.059, 3.789, 8.06], [3.937, 2.557, 11.987], [4.529, 3.845, 12.671], [7.641, 3.434, 9.323], [4.502, 2.638, 5.668], [7.608, 0.792, 7.6], [0.862, 3.185, 7.596], [8.03, 2.126, 8.471], [7.54, 7.242, 10.95], [2.586, 7.595, 11.15], [9.836, 5.366, 10.448], [9.959, 5.845, 7.637], [2.048, 3.235, 6.496], [8.233, 8.668, 10.703], [10.395, 0.1, 8.033], [6.861, 6.882, 9.528], [1.39, 3.783, 9.023], [3.802, 5.15, 5.864], [3.082, 5.178, 10.407], [3.393, 2.648, 10.445], [8.996, 0.065, 7.17], [1.092, 1.62, 15.134], [4.32, 10.026, 16.742], [0.916, 9.347, 7.772], [1.268, 1.588, 13.467], [5.117, 1.375, 11.938], [6.493, 7.18, 12.15], [6.688, 1.162, 6.283], [0.074, 2.453, 12.909], [2.917, 7.122, 7.38], [8.692, 6.114, 11.34], [3.617, 7.557, 21.315], [1.916, 0.733, 17.908], [1.605, 0.799, 20.564], [6.857, 0.194, 24.878], [6.399, 7.674, 17.59], [4.705, 0.318, 18.175], [8.787, 5.971, 23.238], [4.007, 10.383, 20.806], [6.427, 8.416, 21.224], [10.051, 3.93, 22.497], [4.657, 6.468, 17.269], [9.695, 7.664, 18.914], [9.533, 2.37, 16.312], [5.517, 3.303, 16.568], [3.278, 1.218, 19.392], [4.571, 4.532, 17.921], [0.294, 2.369, 21.52], [5.384, 5.771, 23.748], [7.146, 6.727, 19.263], [5.715, 2.171, 21.876], [2.231, 5.682, 17.684], [3.697, 9.362, 23.706], [5.982, 9.962, 20.012], [10.424, 5.835, 21.78], [7.723, 7.549, 22.532], [3.368, 2.916, 18.206], [6.296, 1.489, 19.989], [9.215, 7.476, 21.082], [6.769, 4.772, 24.722], [1.522, 7.714, 15.031], [0.489, 7.472, 23.002], [5.617, 9.813, 23.688], [0.712, 4.741, 18.615], [6.377, 5.964, 21.992], [7.531, 2.637, 22.789], [9.898, 9.492, 20.032], [9.776, 1.914, 19.874], [3.979, 5.314, 19.903], [2.109, 2.434, 22.623], [0.825, 6.657, 19.797], [2.861, 0.506, 22.451], [6.182, 7.842, 23.858], [2.139, 6.076, 13.154], [5.318, 6.779, 20.506], [4.016, 2.516, 20.737], [6.502, 0.226, 22.071], [4.743, 4.058, 22.725], [9.431, 4.979, 20.02], [3.63, 6.502, 24.25], [3.051, 4.1, 21.588], [0.734, 8.597, 18.02], [8.52, 6.136, 15.543], [8.666, 9.228, 23.15], [10.01, 0.762, 22.593], [3.202, 8.84, 16.913], [9.022, 2.358, 24.828], [7.484, 5.244, 14.093], [1.958, 5.597, 22.216], [4.577, 1.248, 23.275], [7.962, 4.885, 18.648], [7.09, 5.703, 16.892], [8.299, 0.887, 23.709], [1.399, 3.74, 20.29], [10.274, 9.21, 22.028], [8.423, 4.014, 23.923], [6.182, 4.034, 19.025], [7.202, 9.61, 18.462], [5.712, 9.312, 16.303], [2.58, 7.63, 23.006], [1.576, 9.561, 22.754], [0.139, 0.468, 18.952], [2.566, 2.468, 16.394], [8.506, 7.91, 17.031], [9.887, 0.356, 17.092], [7.764, 1.4, 15.962], [2.703, 7.516, 18.789], [1.243, 9.735, 16.142], [3.228, 6.358, 15.521], [6.619, 1.952, 17.833], [9.698, 5.8, 17.617], [3.613, 0.703, 15.85], [0.781, 3.165, 17.285], [4.963, 8.242, 19.065], [4.94, 8.755, 13.364], [1.372, 10.431, 13.169], [8.029, 9.766, 15.889], [5.716, 4.08, 14.43], [3.732, 9.327, 11.691], [8.515, 3.113, 17.847], [9.486, 10.318, 12.205], [9.07, 4.045, 13.142], [9.274, 3.99, 15.297]]}, "structure_after_r2SCAN": {"cell_angstrom": [10.5, 10.5, 30.0], "elements": "Si O O Si Si Si Si O O Si Si O Si O O O O O O Si O O Si O O O O Si O Si O Si O O O O O O Si O O O Si O Si O Si Si O Si O Si Si O O Si O O O O O O O Si O Si O O O O O O O O O O Hf O O O O O O Hf Hf O Hf Hf Hf Hf O Hf O O Hf Hf Hf O O O O O O Hf Hf O O O O O O O Hf O O Hf O O O O O Hf O Hf O O O O O O O Hf O Hf O Hf Hf O O O Hf O Hf Hf O O O Gd Gd Y Y O O O O O O Y Y Y O O Y O", "tags": "11100111110010101000110110011010100010101011100001110010100110110111010111121121121111111211121121112122112111212211122121112212122112112111221111111111111111111111", "positions_angstrom": [[10.629, 9.367, 13.132], [7.666, 0.688, 11.013], [0.744, 5.279, 11.335], [3.596, 3.694, 6.512], [5.059, 10.08, 8.332], [6.769, 1.868, 11.654], [6.118, 7.424, 13.701], [2.918, 1.784, 12.9], [0.472, 7.866, 12.67], [1.036, 6.764, 13.733], [6.963, 6.134, 8.099], [6.933, 4.547, 8.39], [8.844, 10.122, 10.781], [4.485, 0.013, 5.122], [3.529, 3.932, 15.605], [4.47, 0.942, 7.636], [4.454, 9.718, 9.762], [0.477, 1.61, 7.779], [4.698, 9.013, 7.184], [1.615, 8.083, 6.971], [7.378, 2.543, 12.986], [10.32, 6.179, 9.156], [4.222, 6.594, 6.465], [10.138, 9.394, 14.656], [9.107, 3.969, 10.032], [10.227, 4.294, 7.121], [6.672, 10.283, 8.498], [2.299, 6.013, 11.413], [5.254, 6.178, 14.333], [5.058, 1.201, 6.118], [6.683, 3.042, 10.515], [3.952, 9.093, 5.72], [9.884, 10.488, 9.594], [4.401, 7.62, 5.184], [2.312, 8.982, 5.762], [0.42, 6.954, 6.898], [7.477, 7.628, 14.664], [8.428, 6.353, 7.397], [3.042, 3.819, 9.421], [5.656, 6.439, 7.207], [10.314, 5.838, 14.15], [4.059, 3.789, 8.06], [4.042, 2.464, 11.936], [4.651, 3.733, 12.636], [7.672, 3.445, 9.316], [4.502, 2.638, 5.668], [7.608, 0.792, 7.6], [0.862, 3.185, 7.596], [8.03, 2.126, 8.471], [7.609, 7.205, 10.929], [2.7, 7.541, 11.174], [9.908, 5.353, 10.437], [9.959, 5.845, 7.637], [2.048, 3.235, 6.496], [8.268, 8.634, 10.621], [10.395, 0.1, 8.033], [6.87, 6.851, 9.536], [1.39, 3.783, 9.023], [3.802, 5.15, 5.864], [3.173, 5.141, 10.357], [3.415, 2.6, 10.426], [8.996, 0.065, 7.17], [1.301, 1.419, 15.064], [4.576, 9.777, 16.664], [0.916, 9.347, 7.772], [1.437, 1.4, 13.404], [5.229, 1.291, 11.842], [6.589, 7.134, 12.142], [6.688, 1.162, 6.283], [0.238, 2.248, 12.828], [2.917, 7.122, 7.38], [8.783, 6.118, 11.318], [3.891, 7.288, 21.214], [2.183, 0.527, 17.834], [1.901, 0.526, 20.474], [7.141, -0.096, 24.775], [6.662, 7.428, 17.524], [4.965, 0.07, 18.09], [9.07, 5.681, 23.135], [4.291, 10.115, 20.695], [6.702, 8.141, 21.144], [10.335, 3.64, 22.394], [4.93, 6.215, 17.23], [9.968, 7.417, 18.855], [9.782, 2.147, 16.284], [5.79, 3.107, 16.486], [3.558, 0.971, 19.301], [4.837, 4.287, 17.867], [0.585, 2.081, 21.436], [5.668, 5.481, 23.644], [7.407, 6.47, 19.191], [5.994, 1.891, 21.788], [2.503, 5.428, 17.66], [3.981, 9.072, 23.603], [6.267, 9.701, 19.941], [10.7, 5.545, 21.706], [8.007, 7.259, 22.429], [3.669, 2.649, 18.106], [6.563, 1.219, 19.904], [9.478, 7.184, 20.99], [7.053, 4.482, 24.619], [1.722, 7.487, 15.007], [0.773, 7.182, 22.899], [5.901, 9.523, 23.584], [0.972, 4.49, 18.568], [6.64, 5.692, 21.891], [7.814, 2.347, 22.685], [10.176, 9.218, 19.988], [10.076, 1.618, 19.794], [4.276, 5.046, 19.842], [2.392, 2.144, 22.52], [1.069, 6.384, 19.727], [3.145, 0.216, 22.347], [6.466, 7.552, 23.755], [2.307, 5.898, 13.095], [5.608, 6.523, 20.417], [4.299, 2.235, 20.653], [6.786, -0.064, 21.968], [5.026, 3.768, 22.622], [9.702, 4.675, 19.966], [3.914, 6.212, 24.147], [3.338, 3.812, 21.501], [0.996, 8.407, 17.996], [8.738, 5.916, 15.504], [8.949, 8.938, 23.046], [10.293, 0.472, 22.49], [3.474, 8.572, 16.839], [9.305, 2.068, 24.724], [7.7, 5.079, 14.04], [2.241, 5.307, 22.112], [4.861, 0.958, 23.171], [8.231, 4.64, 18.604], [7.354, 5.455, 16.848], [8.583, 0.597, 23.605], [1.69, 3.456, 20.194], [10.558, 8.921, 21.957], [8.707, 3.724, 23.82], [6.455, 3.777, 18.954], [7.483, 9.346, 18.39], [5.974, 9.068, 16.251], [2.864, 7.34, 22.902], [1.859, 9.271, 22.651], [0.44, 0.168, 18.893], [2.804, 2.243, 16.329], [8.775, 7.65, 16.976], [10.153, 0.153, 17.05], [8.033, 1.175, 15.918], [2.982, 7.274, 18.774], [1.518, 9.542, 16.068], [3.441, 6.157, 15.528], [6.871, 1.739, 17.762], [9.955, 5.554, 17.6], [3.826, 0.443, 15.78], [1.05, 2.96, 17.201], [5.26, 7.996, 18.992], [5.074, 8.649, 13.419], [1.538, 10.244, 13.065], [8.294, 9.548, 15.901], [5.909, 3.936, 14.381], [3.869, 9.245, 11.731], [8.783, 2.876, 17.809], [9.611, 10.118, 12.189], [9.255, 3.844, 13.126], [9.46, 3.757, 15.259]]}, "run_times": ["melt and quench of 2 cells with the learned potential PET-MAD, 64 runs (164 atoms): 2,762 to 4,802 s each on 4 vCPUs (AMD EPYC, Intel Xeon).", "r²SCAN relaxation in VASP, 128 runs (164 atoms): 996 to 7,577 s each on 16 vCPUs (AMD EPYC, Intel Xeon).", "HSE06 single point in VASP, 4 runs (164 atoms): 1,537 to 2,194 s each on 16 vCPUs (AMD EPYC, Intel Xeon)."]}